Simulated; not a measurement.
{"formula": "Pt5Ga2", "space_group": "Pnma", "property": "electric field gradients and quadrupole couplings", "method": {"name": "r²SCAN", "program": "dft", "known_error": "These runs use's own PAW data, which differ from the ground state's."}, "notes": ["The gradients are for atoms at rest. Vzz is the tensor's principal value of largest size. A coupling is the size of eQVzz/h, for the isotope's tabulated quadrupole moment Q (Stone, IAEA, INDC(NDS)-0833, 2021). A site's number counts its element's sites in the structure's order.", "Spin–orbit coupling is left out, which can move the gradients at and beside Pt. In our tests it moved some heavy elements' by next to nothing, and Bi's in Bi₂Se₃ by over half."], "caution": "Some of these results are doubtful; see the notes after them.", "structure": {"cell": {"a": 5.499, "b": 4.084, "c": 18.677}, "sites": [["Pt", "4c", 0.0319, 0.25, 0.0888], ["Pt", "4c", 0.0353, 0.25, 0.3801], ["Pt", "4c", 0.1654, 0.25, 0.8199], ["Pt", "4c", 0.1396, 0.25, 0.2337], ["Pt", "4c", 0.1676, 0.25, 0.5302], ["Ga", "4c", 0.1737, 0.25, 0.6743], ["Ga", "4c", 0.1993, 0.25, 0.9569]], "relaxed_in": "r²SCAN", "starting_structure": "a guess, made by putting other elements into another crystal's structure, and relaxing or resizing it with learned potentials"}, "values": {"sites": {"Pt1": {"Vzz_1e21_V_per_m2": -9.46, "asymmetry": 0.18, "Vzz_axis": "towards a neighbouring Pt"}, "Pt2": {"Vzz_1e21_V_per_m2": -9.95, "asymmetry": 0.59, "Vzz_axis": "at 81° to its shortest bond (to Ga)"}, "Pt3": {"Vzz_1e21_V_per_m2": -12.6, "asymmetry": 0.16, "Vzz_axis": "along b"}, "Pt4": {"Vzz_1e21_V_per_m2": -9.26, "asymmetry": 0.36, "Vzz_axis": "at 89° to its shortest bond (to Ga)"}, "Pt5": {"Vzz_1e21_V_per_m2": -7.36, "asymmetry": 0.88, "Vzz_axis": "along b"}, "Ga1": {"Vzz_1e21_V_per_m2": 7.86, "asymmetry": 0.2, "isotope": "69Ga", "quadrupole_coupling_size_MHz": 32.5, "highest_NQR_line_MHz": 16.4}, "Ga2": {"Vzz_1e21_V_per_m2": 5.31, "asymmetry": 0.12, "isotope": "69Ga", "quadrupole_coupling_size_MHz": 21.9, "highest_NQR_line_MHz": 11.0}}}, "ground_state": {"method": "r²SCAN", "program": "dft", "energy_above_hull_meV_per_atom": 20, "magnetic_order": "none"}, "notes_on_the_results": {"notes": ["By Löwdin's projections in the DFT code, Pt1's d orbitals hold 9.03 electrons, and dxy + dx²−y² − (dxz + dyz)/2 − dz² is +0.01, with z along the axis of Vzz; Pt2's d orbitals hold 9.04 electrons, and dxy + dx²−y² − (dxz + dyz)/2 − dz² is −0.03, with z along the axis of Vzz; Pt3's d orbitals hold 9.02 electrons, and dxy + dx²−y² − (dxz + dyz)/2 − dz² is 0.00, with z along the axis of Vzz. These counts move charge from anions to cations, so they compare only between sites with like neighbours, and to about 0.03 electron. A positive imbalance makes Vzz more positive, but uneven p orbitals, which aren't counted, often outweigh it.", "The gradient at Pt1, Pt2, Pt3, Pt4 and Pt5 is what is left of large parts that cancel.", "At Ga1 and Ga2, a coarser mesh of k-points may change the gradient by up to a quarter, or by 0.04 × 10²¹ V/m² where it is small.", "We haven't compared a gradient at Pt1, Pt2, Pt3, Pt4 and Pt5 with measurement, so the known error doesn't cover it.", "Where the asymmetry is near 1, Vzz's sign and axis say little."]}, "run_times": {"this_property": ["r²SCAN single point with electric field gradients (28 atoms, 252 k-points): 4.1 min on 4 vCPUs (Intel Xeon).", "r²SCAN single point with electric field gradients on a coarser k-mesh as a check (28 atoms, 140 k-points): 3.6 min on 4 vCPUs (Intel Xeon).", "r²SCAN single point (28 atoms, 216 k-points): 89 s on 16 vCPUs (Intel Xeon).", "Together these used 55 vCPU-minutes."]}}